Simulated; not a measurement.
{"formula": "MnIr2Te6", "space_group": "C2/m", "property": "magnetocrystalline anisotropy and orbital moments", "method": {"name": "r²SCAN with spin–orbit coupling, in the projected form, by second variation, summed by tetrahedra", "program": "dft", "known_error": "On 20 ferromagnetic metals in our tests, given their measured structures and orders, it had the measured easy direction for 16 and the anisotropy constant within a factor of two for 10, but another order can reverse its sign. r²SCAN has no unique form for spins that can tilt. On 60 random magnets with small cells, in the DFT code but with smearing, older PAW data and coarser k-meshes, the spin–orbit part in its multicollinear form, which we trust less, differed from the projected form's by a median of 21%, and had the other sign for 6. In the projected form, second variation came within 10% of self-consistent runs for 56 of the 58 of those that had both."}, "notes": ["With so heavy an element, second variation can be a third off a self-consistent result.", "The anisotropy is for 0 K, and includes the dipolar energy. We haven't tested the orbital moments against measurements.", "An element's sites are numbered as they come in the structure.", "The remaining notes are on the crystal's structure and ground state.", "r²SCAN can give a metal moments that are too large, or that the real one lacks, and can choose the wrong order."], "values": {"anisotropy_constant_MJ_per_m3": 0.31, "anisotropy_energy_meV_per_magnetic_atom": 0.43, "easy_axis": "[0.42 0 1]", "hard_axis": "[−0.18 0 1]", "direction_is_clear_of_the_k_point_error": true, "spin_magnetisation_T": 0.16, "orbital_moments_μB": {"spins along [0.42 0 1]": {"Mn": 0.047, "Ir": 0.013, "Te1": 0.012, "Te3": 0.022}, "spins along b": {"Mn": 0.076, "Ir": 0.022, "Te1": 0.023, "Te3": 0.013}}}, "structure": {"cell": {"a": 20.125, "b": 4.025, "c": 5.591, "beta": 90.53}, "sites": [["Mn", "2a", 0, 0, 0], ["Ir", "4i", 0.3387, 0, 0.517], ["Te", "4i", 0.121, 0, 0.2091], ["Te", "4i", 0.2178, 0, 0.7271], ["Te", "4i", 0.4532, 0, 0.2894]], "relaxed_in": "r²SCAN", "starting_structure": "a calculated one from the Open Quantum Materials Database"}, "ground_state": {"method": "r²SCAN", "program": "dft", "energy_above_hull_meV_per_atom": 60, "magnetic_order": "ferromagnetic"}, "notes_on_the_results": {"notes": ["Spin–orbit coupling is added to the collinear state by second variation. In r²SCAN the spin moments within atomic spheres are Mn 3.70, Ir −0.05, Te1 −0.08, Te3 −0.11 μB.", "The easiest direction is [0.42 0 1]. Spins along b cost 0.43 meV per magnetic atom more, and along [−0.18 0 1], the hardest, 1.59. The barrier between the first two is K = 0.307 MJ/m³, to within about 0.062 from the k-points and how they are summed.", "In meV per magnetic atom, the energy along b less that along [0.42 0 1] is made of +0.361 from spin–orbit coupling in second variation with smearing, +0.108 from removing the smearing and −0.035 from the dipolar fields between the atoms (without a sample's shape). Half the change in each element's spin–orbit energy is Mn +0.184, Ir +0.766, Te −0.834. That splits what two elements cause together equally between them, and would add up to the first part if second order were exact. Here the shares add up to +0.117, which is far from it, so they are at best a rough guide to which element causes the anisotropy.", "Orbital moments are means over a site's atoms, projected on orthogonalised (Löwdin) atomic orbitals, in second variation, and positive where parallel to the atom's spin.", "The anisotropy field 2|K|/M would be 5.0 T and the hardness 4.00, but no field, magnetic hardness or energy product is given as a value where μ₀M is under 0.2 T.", "The dipolar part is summed over the spin density of the run without spin–orbit coupling. It leaves out each atom's field on itself, taking an atom to be all the points that lie nearest to it. With touching spheres as the atoms, it would be −0.04 meV per magnetic atom, in place of −0.03.", "In its projected form, r²SCAN sees the spin density only along the direction that is being tested, so a tilt of the spins away from that direction has no exchange field.", "The finest k-mesh has 5,400 points. The directions' energies are summed on it by tetrahedra, which have no smearing but converge more slowly with the k-mesh. The density, the spin and orbital moments and the elements' shares have a Gaussian smearing of 0.1 eV. The PAW data and the cutoff, of 627 eV, are the defaults of the DFT code."]}, "run_times": {"this_property": ["r²SCAN single point (9 atoms, 200 k-points, spin-polarised): 36 s on 8 vCPUs (Intel Xeon).", "NumPy and SciPy, dipolar sum over the spin density: 5 s on 8 vCPUs (Intel Xeon).", "r²SCAN single point with force-theorem magnetic anisotropy, continued from the converged state, 2 runs (9 atoms, 200 k-points, spin-polarised): 5.6 min (1,600-point k-mesh for the non-self-consistent bands) and 14 min (5,400-point k-mesh for the non-self-consistent bands) on 8 vCPUs (Intel Xeon).", "Together these used 2.7 vCPU-hours."]}}